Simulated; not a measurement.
{"formula": "La3Cr2N6", "space_group": "I4/mmm", "property": "band gap", "method": {"name": "HSE06, without phonons or spin–orbit coupling", "program": "dft", "known_error": "In our tests HSE06 left no gap in two magnets that are measured to have one of about 1 eV or more."}, "notes": ["The calculation keeps the crystal's symmetry, so it could miss a gap that needs orbitals or charges to order, or atoms to pair.", "The remaining notes are on the crystal's structure and ground state.", "r²SCAN can give a metal moments that are too large, or that the real one lacks, and can choose the wrong order."], "structure": {"cell": {"a": 3.846, "c": 20.057}, "sites": [["La", "2a", 0, 0, 0], ["La", "4e", 0, 0, 0.1802], ["Cr", "4e", 0, 0, 0.3982], ["N", "4e", 0, 0, 0.3066], ["N", "8g", 0, 0.5, 0.0865]], "relaxed_in": "r²SCAN", "starting_structure": "a calculated one from the Materials Project"}, "values": {"band_gap_eV": 0.0}, "ground_state": {"method": "r²SCAN", "program": "dft", "energy_above_hull_meV_per_atom": 111, "band_gap_eV": 0.0, "magnetic_order": "antiferromagnetic"}, "run_times": {"this_property": ["HSE06 single point with band energies, 2 runs (11 atoms, 147 k-points, bands at 9 k-points, spin-polarised): 5.7 to 8.1 min each on 16 vCPUs.", "PBEsol+U single point, 5 runs (11 atoms, 25 k-points, spin-polarised): 11 to 32 s each on 4 vCPUs (Intel Xeon), summing to 1.9 min.", "PBEsol+U search for the lowest filling of the orbitals (11 atoms, 25 k-points, spin-polarised, light settings): 81 s on 4 vCPUs (Intel Xeon).", "Together these used 3.9 vCPU-hours."]}}